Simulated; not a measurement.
{"formula": "Cs2KTlAs2", "space_group": "Ibam", "property": "Bader charges", "method": {"name": "r²SCAN+rVV10, with Bader's analysis of the density", "program": "our DFT code", "known_error": "In our tests on over 100 crystals, our DFT code's and VASP's mean charges of an element differed by 0.01 e in the median, and by about 0.3 e at most, in perchlorates, where our DFT code's match a calculation with all the electrons."}, "notes": ["A Bader charge is not an oxidation state: in a salt it's usually smaller, and in an alloy it also counts how the atoms share the space.", "Our own script averages the atoms' charges, and gives any maximum of the density on a bond between two like atoms of a non-metal or metalloid to those atoms.", "The values leave out spin–orbit coupling.", "The remaining notes are on the crystal's structure and ground state.", "Without spin–orbit coupling, a narrow gap in r²SCAN+rVV10 of a compound of Sb, Te, Hg or Tl can be too wide as well as too narrow."], "values": {"mean_charges_e": {"Cs": 0.7, "K": 0.72, "Tl": 0.26, "As": -1.19}, "mean_basin_volumes_Å3": {"Cs": 42.4, "K": 21.5, "Tl": 26.6, "As": 43.1}}, "structure": {"cell": {"a": 7.551, "b": 16.132, "c": 7.224}, "sites": [["Cs", "8j", 0.2489, 0.3261, 0], ["K", "4a", 0, 0, 0.25], ["Tl", "4b", 0.5, 0, 0.25], ["As", "8j", 0.1993, 0.5956, 0]], "relaxed_in": "r²SCAN+rVV10", "starting_structure": "a calculated one from the Open Quantum Materials Database"}, "ground_state": {"method": "r²SCAN+rVV10", "program": "our DFT code", "energy_above_hull_meV_per_atom": 0, "magnetic_order": "none"}, "run_times": {"this_property": ["Our DFT code, r²SCAN+rVV10 single point with Bader charges (12 atoms, 96 k-points): 66 s on 4 vCPUs (Intel Xeon)."]}}